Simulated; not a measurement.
{"formula": "Rb2KVI6", "space_group": "R-3", "property": "effective masses", "method": {"name": "r²SCAN+U+rVV10 without spin–orbit coupling or phonons, as the bare bands' conductivity masses, averaged over each edge's carriers at 300 K", "program": "The DFT code and BoltzTraP2 26.3.1"}, "notes": ["A carrier's mass is the harmonic mean over directions.", "The distance to the next band is the least at one k-point, among the states within 0.1 eV of the edge.", "A density-of-states mass is that of one band with both spins which would hold as many carriers.", "Spin–orbit coupling on its heavy atoms can change the masses markedly.", "The moments are held in their order, which a real crystal may have lost at 300 K. Another order, even of nearly the same energy, can halve or double a heavy mass.", "These masses can depend strongly on the U, and with the same U two codes differed by a quarter in one of our tests. Real carriers in such a crystal may hop as small polarons, which are left out.", "The remaining notes are on the crystal's structure and ground state.", "In our tests on five chlorides and bromides, the gap in r²SCAN with a U was up to 1.5 eV too narrow.", "With spin–orbit coupling a gap in r²SCAN+U+rVV10 is usually too narrow, so it needn't be nearer the real one than the gap without.", "r²SCAN+U+rVV10 can choose the wrong magnetic order, or give one to a crystal that really has none."], "caution": "Some of these results are doubtful; see the notes after them.", "structure": {"cell": {"a": 8.726, "c": 19.224}, "sites": [["Rb", "6c", 0, 0, 0.2556], ["K", "3a", 0, 0, 0], ["V", "3b", 0, 0, 0.5], ["I", "18f", 0.0452, 0.4385, 0.2489]], "relaxed_in": "r²SCAN+U+rVV10 (U = 1 eV on V)", "starting_structure": "a calculated one from the Alexandria database"}, "values": {"electron_mass_mₑ": 13, "electron_masses_by_direction_mₑ": {"in the ab plane": 9.5, "along c": 45}, "electron_density_of_states_mass_mₑ": 4.7, "effective_density_of_conduction_states_at_300_K_per_cm3": 2.6e+20, "conduction_bottom_at": "Γ", "distance_to_the_next_conduction_band_of_its_spin_eV": 0.95, "distance_to_the_conduction_bottom_of_the_other_spin_eV": 1.26, "hole_mass_mₑ": 2.7, "hole_masses_by_direction_mₑ": {"in the ab plane": 5.6, "along c": 1.3}, "hole_density_of_states_mass_mₑ": 1.9, "effective_density_of_valence_states_at_300_K_per_cm3": 6.5e+19, "valence_top_at": "Γ", "distance_to_the_next_valence_band_of_its_spin_eV": 0.02, "distance_to_the_valence_top_of_the_other_spin_eV": 0.04}, "ground_state": {"method": "r²SCAN+U+rVV10", "program": "dft", "energy_above_hull_meV_per_atom": 42, "magnetic_order": "ferromagnetic", "kind_of_order_is_decided_in_this_method": false}, "notes_on_the_results": {"notes": ["The gap of these bands, 1.13 eV, is well under HSE06's, 1.99, but HSE06 can overstate the gaps of such compounds, so either may be the nearer.", "The remaining notes are on the crystal's structure and ground state.", "The magnetic order is undecided, since the lowest states are too close to rank with confidence. The spins lie 8.2 Å or more apart and hardly couple, so they would be paramagnetic at all but the lowest temperatures.", "The gap depends on the order: in r²SCAN+U+rVV10 and on the same k-points, another state, with opposed spins and no net moment, has a gap that is 0.05 eV wider."], "on_the_method": {"known_error": "We have no test on magnets or on bands as narrow as its electrons', whose masses depend strongly on the functional and the U, and whose real carriers often hop as small polarons."}}, "run_times": {"this_property": ["r²SCAN+U+rVV10 single point with band energies, 6 runs (10 atoms, 256 k-points, spin-polarised): from 28 s (bands at 23 k-points) to 1.7 min (bands at 320 k-points) on 16 vCPUs, summing to 6.6 min.", "BoltzTraP2, band interpolation and Boltzmann transport (10 atoms, 14 bands, 489 irreducible k-points): 18 s on 4 vCPUs (AMD EPYC).", "Together these used 1.8 vCPU-hours."]}}